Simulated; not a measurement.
{"formula": "TlHCO2", "space_group": "Pnna", "property": "point defect", "of": {"defect": "interstitial Tl"}, "method": {"name": "r²SCAN supercell at one k-point, searched from several starting structures in PBEsol, corrected for its size, and set against HSE06's band edges", "program": "VASP 6.6.1, with our DFT code for the band edges and the permittivity, and pydefect 0.10.1 for the correction"}, "notes": ["Charges from +1 to −1 were calculated, in a supercell of 80 atoms whose images lie 11.6 Å apart. There, at one mean-value k-point, away from Γ, VASP relaxed six defect structures with PBEsol, and then, with r²SCAN, the best at each charge that the defect held. A relaxation stops, often at its first step in the second functional, once it is predicted to gain under 4 meV more in the first or 8 meV in the second, and that gain is counted. One that runs out of steps may have up to 50 meV left. The size correction (after Kumagai and Oba) uses a static permittivity of 7 to 23 by axis.", "The band edges are HSE06's, by our DFT code, 4.4 eV apart. Aligned by the mean electrostatic potential, HSE06's valence-band top lies 0.42 eV below r²SCAN's, and its conduction-band bottom 0.26 eV above r²SCAN's, whose gap is 3.72 eV with the supercell's settings. These values leave out spin–orbit coupling, which narrows the ground state's gap by 0.26 eV. Unless it is said below, a deep level stays put while those edges move, so its depth changes by that edge's shift.", "Each charge's spin was chosen at a k-point that splits degenerate levels, and in PBEsol unless another came close there, so a higher one may be the true one. Only its likeliest places were calculated, so a lower one may have been missed. Only the nearest neighbours are listed, so longer bonds may be left out.", "The remaining notes are on the crystal's structure and ground state.", "The gap in r²SCAN is typically 20 to 30% too narrow, by our tests.", "With spin–orbit coupling a gap in r²SCAN is usually too narrow, so it needn't be nearer the real one than the gap without."], "caution": "Some of these results are doubtful; see the notes after them.", "structure": {"cell": {"a": 6.759, "b": 7.926, "c": 5.814}, "sites": [["Tl", "4c", 0.25, 0, 0.2364], ["H", "4d", 0.6659, 0.25, 0.25], ["C", "4d", 0.8296, 0.25, 0.25], ["O", "8e", 0.0842, 0.6702, 0.592]], "relaxed_in": "r²SCAN", "starting_structure": "a calculated one from the Materials Project"}, "values": {"stable_charges": null, "transition_levels": null, "formation_energy_with_fermi_level_at_valence_band_top_eV": null, "formation_energy_with_fermi_level_in_mid_gap_eV": null}, "ground_state": {"method": "r²SCAN", "program": "our DFT code", "energy_above_hull_meV_per_atom": 106, "magnetic_order": "none"}, "notes_on_the_results": {"notes": ["The defect's levels aren't settled, since at a charge of −1 the whole cell rearranged. Started from the same rearrangement, the perfect supercell gains nothing that matters in PBEsol, so the rearrangement is the defect's own, and reaches too far for this cell.", "The study goes on without counting those runs of the defect, so none of the numbers below is settled. That leaves no calculated state at a charge of −1, though one there may be stable. It may lie far lower, so any formation energy below may be far too high, and any charge beyond those that were calculated is a guess. As the Fermi level rises through the gap, the defect's charge goes from +1 to 0. (+1/0) lies 3.07 eV above the valence-band top and 1.34 eV below the conduction-band bottom. A missing state could only deepen the donor level.", "At a charge of +1, it has 6 O at 2.74 to 3.31 Å, 1 H at 2.86 Å, 3 C at 2.93 to 3.08 Å and 2 Tl at 3.08 to 3.13 Å, and 3 H atoms have moved 0.7 to 0.9 Å away from it. At a charge of 0, with one unpaired electron and 59% of the atoms' spin on two Tl, it has 4 O at 2.63 to 3.12 Å, 1 H at 2.75 Å, 2 C at 3.05 to 3.18 Å and 1 Tl at 3.13 Å, and one Tl atom has moved 1.6 Å away from it.", "Formation energy, not settled: 1.55 eV with the Fermi level in mid-gap (−0.66 eV at the valence-band top and 2.41 eV at the conduction-band bottom), with a chemical potential, counted from the element at 0 K, of −0.38 eV for Tl, in equilibrium with elemental C, solid H₂O from the Materials Project, solid Tl₂CO₃ from the Materials Project and solid TlHCO₃ (structure by analogy). By these energies the crystal can't form from H₂ and O₂ at 1000 K and 1 bar (−0.71 eV for H and −1.10 eV for O), so, of the growths that its competing phases allow, the one that needs the least of those gases is taken, whether or not it is the best. Where the energy is below zero, the defect would form until it had moved the Fermi level. These energies put the crystal 106 meV per atom above its competing phases of other formulas, so it is taken as level with them, which narrows the chemical potentials' range or fixes them.", "At a charge of 0 the defect can capture a hole from the valence-band top, which frees 3.07 eV. Its luminescence isn't settled, since its levels aren't, so these numbers are only for information. The atoms then move, by 21.8 amu^½ Å in mass-weighted distance, and give 0.65 eV to phonons, so the emission peaks at 2.43 eV. Of that relaxation, 0.32 eV is the correction for the cell's size, mostly for the ions' polarisation beyond it. The motion and its forces are only those within the cell. By the forces that set off that motion, the phonons' mean energy is 48 meV, and so the Huang–Rhys factor is 13. That makes the band 0.42 eV wide at half its height in the cold, and 0.49 eV at 300 K. The two states' parabolas cross 2.3 eV up, which is the classical barrier to capture without light. Any error in HSE06's gap passes into these energies.", "At a charge of −1 at least one starting structure didn't settle, or rearranged the whole cell, and is left out.", "These further numbers aren't settled. A state at a charge of −1 isn't counted, since the whole cell rearranged. If it is counted, then by r²SCAN's own states, at +1, 0 and −1, (0/−1) lies 0.89 eV below the conduction-band bottom.", "The remaining notes are on the crystal's structure and ground state.", "The crystal's relaxation began in space group Pna2_1 with 20 atoms in the primitive cell, and ended within 0.03 Å of the higher symmetry of space group Pnna."], "on_the_method": {"known_error": "This sort of defect wasn't checked systematically, but donors' levels deeper than 0.1 eV were 0.4 eV from measured ones on average, and anion vacancies' 0.6 eV; formation energies were 0.5 eV off for Schottky and Frenkel pairs, nearly all in halides, and a like calculation of neutral oxygen vacancies was 0.8 eV off."}}, "run_times": {"this_property": ["Our DFT code, r²SCAN single point, 2 runs (20 atoms): 9 s (36 k-points) and 17 s (120 k-points) on 4 vCPUs (AMD EPYC).", "Our DFT code, HSE06 single point (20 atoms, 24 k-points): 33 s on 16 vCPUs (AMD EPYC).", "Our DFT code, r²SCAN single point with band energies (20 atoms, 64 k-points, bands at 4 k-points): 13 s on 4 vCPUs (AMD EPYC).", "Our DFT code, r²SCAN DFPT Γ-point phonons, permittivity and Born charges with their ground state (20 atoms, 36 k-points, further k-points of its own for the field's response): 43 s on 16 vCPUs (AMD EPYC).", "pydefect, finite-size charge corrections, 9 runs: 2 to 4 s each on 4 vCPUs (AMD EPYC), summing to 22 s.", "Its runs, timed or not, include those on the perfect crystal, and any on an element, but not those behind its hull of competing phases."]}}